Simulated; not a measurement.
{"formula": "Cs5Nb2S4Br9", "space_group": "Immm", "property": "infrared spectrum", "method": {"name": "r²SCAN+rVV10, from the harmonic vibrations at Γ and the Born charges, with the response to a field in r²SCAN", "program": "dft", "known_error": "In our tests of r²SCAN on 200 measured infrared and Raman lines of 41 crystals, half of the frequencies were within 1.6% and nine in ten within 7%, soft ones worst, but no intensity was compared with a measurement."}, "notes": ["By symmetry, the optical modes are 9Ag + 5B1g + 6B2g + 7B3g, seen in Raman spectra alone; 9B1u + 9B2u + 8B3u, seen in infrared spectra alone; and 4Au, seen in neither.", "Only a few kinds of bond are examined in naming a mode's motion, so it may also stretch others.", "The lines are at their harmonic, transverse frequencies. Stability away from Γ wasn't calculated. Intensities are areas, averaged over directions and for a mole of the formula as it's written. A relative one has the largest as 100, and is null where symmetry forbids the line. Brackets give the direction of the field that is absorbed. Only the main shares of the kinetic energy are given.", "The remaining notes are on the crystal's structure and ground state.", "The gap in r²SCAN+rVV10 is typically 20 to 30% too narrow, by our tests."], "caution": "Some of these results are doubtful; see the notes after them.", "values": {"infrared_active_lines": 26, "strongest_line_cm-1": 187, "its_intensity_km_per_mol": 147, "total_intensity_km_per_mol": 1066, "highest_polar_longitudinal_frequency_cm-1": 582, "lines": [{"frequency_cm-1": 22, "symmetry": "B3u (∥ a)", "relative_intensity": 1, "raman_active": false, "kinetic_energy": "Cs 59%, Br 37%"}, {"frequency_cm-1": 29, "symmetry": "B2u (∥ b)", "relative_intensity": 0, "raman_active": false, "kinetic_energy": "Cs 41%, Br 40%"}, {"frequency_cm-1": 39, "symmetry": "B2g", "relative_intensity": null, "raman_active": true, "kinetic_energy": "Br 67%, Cs 23%"}, {"frequency_cm-1": 41, "symmetry": "B1g", "relative_intensity": null, "raman_active": true, "kinetic_energy": "Br 56%, Cs 32%"}, {"frequency_cm-1": 43, "symmetry": "B1u (∥ c)", "relative_intensity": 2, "raman_active": false, "kinetic_energy": "Cs 76%, Br 16%"}, {"frequency_cm-1": 45, "symmetry": "Au", "relative_intensity": null, "raman_active": false, "kinetic_energy": "Cs 90%"}, {"frequency_cm-1": 48, "symmetry": "B3g", "relative_intensity": null, "raman_active": true, "kinetic_energy": "Cs 91%"}, {"frequency_cm-1": 51, "symmetry": "Ag", "relative_intensity": null, "raman_active": true, "kinetic_energy": "Cs 93%"}, {"frequency_cm-1": 52, "symmetry": "B2u (∥ b)", "relative_intensity": 11, "raman_active": false, "kinetic_energy": "Cs 76%, Br 17%"}, {"frequency_cm-1": 54, "symmetry": "B1g", "relative_intensity": null, "raman_active": true, "kinetic_energy": "Cs 62%, Br 32%"}, {"frequency_cm-1": 56, "symmetry": "B3u (∥ a)", "relative_intensity": 41, "raman_active": false, "kinetic_energy": "Cs 47%, Br 30%"}, {"frequency_cm-1": 56, "symmetry": "B1u (∥ c)", "relative_intensity": 11, "raman_active": false, "kinetic_energy": "Cs 78%, Br 22%"}, {"frequency_cm-1": 57, "symmetry": "B2g", "relative_intensity": null, "raman_active": true, "kinetic_energy": "Cs 67%, Br 31%"}, {"frequency_cm-1": 60, "symmetry": "B3g", "relative_intensity": null, "raman_active": true, "kinetic_energy": "Cs 88%"}, {"frequency_cm-1": 65, "symmetry": "B3u (∥ a)", "relative_intensity": 14, "raman_active": false, "kinetic_energy": "Br 64%, Cs 35%"}, {"frequency_cm-1": 67, "symmetry": "Ag", "relative_intensity": null, "raman_active": true, "kinetic_energy": "Cs 87%"}, {"frequency_cm-1": 68, "symmetry": "B1u (∥ c)", "relative_intensity": 32, "raman_active": false, "kinetic_energy": "Cs 60%, Br 28%"}, {"frequency_cm-1": 68, "symmetry": "B3g", "relative_intensity": null, "raman_active": true, "kinetic_energy": "Br 76%"}, {"frequency_cm-1": 71, "symmetry": "B3u (∥ a)", "relative_intensity": 16, "raman_active": false, "kinetic_energy": "Br 81%, Cs 18%"}, {"frequency_cm-1": 72, "symmetry": "B2u (∥ b)", "relative_intensity": 32, "raman_active": false, "kinetic_energy": "Br 63%, Cs 30%"}, {"frequency_cm-1": 72, "symmetry": "Au", "relative_intensity": null, "raman_active": false, "kinetic_energy": "Br 92%"}, {"frequency_cm-1": 80, "symmetry": "B2u (∥ b)", "relative_intensity": 2, "raman_active": false, "kinetic_energy": "Cs 60%, Br 39%"}, {"frequency_cm-1": 84, "symmetry": "B2g", "relative_intensity": null, "raman_active": true, "kinetic_energy": "Br 87%"}, {"frequency_cm-1": 86, "symmetry": "B1u (∥ c)", "relative_intensity": 19, "raman_active": false, "kinetic_energy": "Br 67%, Cs 32%"}, {"frequency_cm-1": 92, "symmetry": "B2u (∥ b)", "relative_intensity": 48, "raman_active": false, "kinetic_energy": "Br 54%, Cs 43%"}, {"frequency_cm-1": 97, "symmetry": "Ag", "relative_intensity": null, "raman_active": true, "kinetic_energy": "Br 92%"}, {"frequency_cm-1": 99, "symmetry": "B1u (∥ c)", "relative_intensity": 11, "raman_active": false, "kinetic_energy": "Br 91%"}, {"frequency_cm-1": 104, "symmetry": "Ag", "relative_intensity": null, "raman_active": true, "kinetic_energy": "Br 87%"}, {"frequency_cm-1": 105, "symmetry": "B3g", "relative_intensity": null, "raman_active": true, "kinetic_energy": "Br 60%, Nb 18%"}, {"frequency_cm-1": 108, "symmetry": "B1g", "relative_intensity": null, "raman_active": true, "kinetic_energy": "Br 83%"}, {"frequency_cm-1": 111, "symmetry": "B3u (∥ a)", "relative_intensity": 2, "raman_active": false, "kinetic_energy": "Br 83%"}, {"frequency_cm-1": 113, "symmetry": "Au", "relative_intensity": null, "raman_active": false, "kinetic_energy": "Br 97%"}, {"frequency_cm-1": 124, "symmetry": "B1u (∥ c)", "relative_intensity": 8, "raman_active": false, "kinetic_energy": "Br 87%"}, {"frequency_cm-1": 124, "symmetry": "Ag", "relative_intensity": null, "raman_active": true, "kinetic_energy": "Br 97%"}, {"frequency_cm-1": 127, "symmetry": "B2u (∥ b)", "relative_intensity": 5, "raman_active": false, "kinetic_energy": "Br 72%"}, {"frequency_cm-1": 128, "symmetry": "B2g", "relative_intensity": null, "raman_active": true, "kinetic_energy": "Br 94%"}, {"frequency_cm-1": 129, "symmetry": "B3g", "relative_intensity": null, "raman_active": true, "kinetic_energy": "Br 91%"}, {"frequency_cm-1": 132, "symmetry": "B3g", "relative_intensity": null, "raman_active": true, "kinetic_energy": "Br 54%, S 24%, Nb 22%"}, {"frequency_cm-1": 133, "symmetry": "B1u (∥ c)", "relative_intensity": 4, "raman_active": false, "kinetic_energy": "Br 93%"}, {"frequency_cm-1": 143, "symmetry": "B2u (∥ b)", "relative_intensity": 86, "raman_active": false, "kinetic_energy": "Br 41%, Nb 40%, S 17%"}, {"frequency_cm-1": 144, "symmetry": "B1g", "relative_intensity": null, "raman_active": true, "kinetic_energy": "S 71%, Br 28%"}, {"frequency_cm-1": 150, "symmetry": "Ag", "relative_intensity": null, "raman_active": true, "kinetic_energy": "Br 92%"}, {"frequency_cm-1": 153, "symmetry": "B3u (∥ a)", "relative_intensity": 37, "raman_active": false, "kinetic_energy": "Br 61%, S 22%, Nb 17%"}, {"frequency_cm-1": 165, "symmetry": "B2g", "relative_intensity": null, "raman_active": true, "kinetic_energy": "S 53%, Nb 26%, Br 21%"}, {"frequency_cm-1": 168, "symmetry": "B2u (∥ b)", "relative_intensity": 21, "raman_active": false, "kinetic_energy": "S 69%, Br 31%"}, {"frequency_cm-1": 187, "symmetry": "B1u (∥ c)", "relative_intensity": 100, "raman_active": false, "kinetic_energy": "Br 54%, S 24%, Nb 22%"}, {"frequency_cm-1": 228, "symmetry": "Au", "relative_intensity": null, "raman_active": false, "kinetic_energy": "S 99%", "motion": "turns S₂ groups"}, {"frequency_cm-1": 251, "symmetry": "Ag", "relative_intensity": null, "raman_active": true, "kinetic_energy": "S 50%, Nb 39%"}, {"frequency_cm-1": 290, "symmetry": "B1g", "relative_intensity": null, "raman_active": true, "kinetic_energy": "S 100%", "motion": "turns S₂ groups"}, {"frequency_cm-1": 301, "symmetry": "B3g", "relative_intensity": null, "raman_active": true, "kinetic_energy": "S 55%, Nb 44%", "motion": "turns S₂ groups"}, {"frequency_cm-1": 303, "symmetry": "B1u (∥ c)", "relative_intensity": 53, "raman_active": false, "kinetic_energy": "S 53%, Nb 46%", "motion": "stretches Nb–S"}, {"frequency_cm-1": 309, "symmetry": "B2g", "relative_intensity": null, "raman_active": true, "kinetic_energy": "Nb 62%, S 37%", "motion": "stretches Nb–S"}, {"frequency_cm-1": 322, "symmetry": "Ag", "relative_intensity": null, "raman_active": true, "kinetic_energy": "Nb 53%, S 47%", "motion": "stretches Nb–S"}, {"frequency_cm-1": 338, "symmetry": "B2u (∥ b)", "relative_intensity": 44, "raman_active": false, "kinetic_energy": "S 78%, Nb 22%", "motion": "stretches Nb–S"}, {"frequency_cm-1": 347, "symmetry": "B3u (∥ a)", "relative_intensity": 54, "raman_active": false, "kinetic_energy": "Nb 50%, S 49%", "motion": "stretches Nb–S"}, {"frequency_cm-1": 580, "symmetry": "B3u (∥ a)", "relative_intensity": 70, "raman_active": false, "kinetic_energy": "S 99%", "motion": "stretches S–S"}, {"frequency_cm-1": 589, "symmetry": "Ag", "relative_intensity": null, "raman_active": true, "kinetic_energy": "S 99%", "motion": "stretches S–S"}]}, "structure": {"cell": {"a": 7.421, "b": 10.999, "c": 16.465}, "sites": [["Cs", "2a", 0, 0, 0], ["Cs", "8l", 0, 0.2754, 0.3409], ["Nb", "4j", 0.5, 0, 0.4122], ["S", "8n", 0.2389, 0.4085, 0], ["Br", "2b", 0, 0.5, 0.5], ["Br", "8l", 0, 0.2525, 0.1282], ["Br", "8m", 0.2547, 0, 0.2914]], "relaxed_in": "r²SCAN+rVV10", "starting_structure": "a calculated one from the Materials Project"}, "ground_state": {"method": "r²SCAN+rVV10", "program": "dft", "energy_above_hull_meV_per_atom": 0, "magnetic_order": "none"}, "notes_on_the_results": {"notes": ["The second strongest line, at 143 cm⁻¹, is 86% as strong as the strongest, so a small error could make them change places.", "The Born charges, as means over directions and each element's atoms, are 1.35 for Cs, 2.02 for Nb, −0.25 for S and −1.09 for Br. A line's dipole needn't follow from the mean Born charges, since their principal values run from 1.06 to 1.88 for Cs, from −0.90 to 0.29 for S and from −1.85 to −0.63 for Br."]}, "run_times": {"this_property": ["r²SCAN+rVV10 finite-difference Γ-point phonons with their ground state (20 atoms, 24 k-points): 1.9 min on 16 vCPUs (AMD EPYC).", "r²SCAN DFPT permittivity and Born charges with their ground state (20 atoms, 24 k-points, further k-points of its own for the field's response): 22 s on 16 vCPUs (AMD EPYC).", "Together these used 36 vCPU-minutes."]}}